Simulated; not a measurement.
{"formula": "CuPdTeO6", "space_group": "C2/c", "property": "magnetic ground state among collinear orders", "method": {"name": "r²SCAN+U (U = 3 eV on Cu)", "program": "dft", "known_error": "It can choose the wrong order, or give one to a crystal that really has none, and on three antiferromagnets of divalent Cu in our tests, r²SCAN with a U made the strongest coupling 1.3 to 1.9 times the measured one. Its competing phases and elements may have used one too. Put on one zero, their energies agreed within 0.13 meV per atom in nine of ten, but about one magnetic run in fifty ended in another state."}, "notes": ["The moments are spins alone, and a site's is that within a sphere whose radius is about 0.4 of its atom's shortest bond.", "A label such as O1 counts that element's sites, in the structure's order.", "The values with spin–orbit coupling rest on a further run, with no atom moved and the spins started along c. All the others leave it out.", "In our tests on ten oxides and oxychlorides of divalent Cu, the gap in r²SCAN with a U missed measured ones by 0.4 eV on average, and was from 1.0 too narrow to 0.4 too wide.", "Where Cu is beyond divalent, the gap and the moments can be false: r²SCAN with a U gave both to LaCuO₃, whose films are paramagnetic metals (Wang et al., arXiv:2504.07369, 2025).", "With a U, an order of the d orbitals can distort a crystal far more than it really does."], "caution": "Some of these results are doubtful; see the notes after them.", "values": {"magnetic_order": "antiferromagnetic", "kind_of_order_is_decided_in_this_method": true, "net_moment_μB_per_formula_unit": 0.0, "site_moments_μB": {"Cu": [0.76, -0.76], "O1": [0.04, -0.04]}, "with_spin_orbit": {"sizes_of_spin_moments_μB": {"Cu": 0.76}}, "without_it_on_the_same_k_points": {"sizes_of_spin_moments_μB": {"Cu": 0.76}}, "list_of_orders": [{"order": "the ground state's order (spins opposed in all of the Cu–Cu pairs at 4.48 Å, none at 5.02 Å and all at 5.13 Å)", "energy_meV_per_magnetic_atom": -2.9}, {"order": "spins opposed in all of the Cu–Cu pairs at 4.48 Å, none at 5.02 Å and none at 5.13 Å", "energy_meV_per_magnetic_atom": -2.4}, {"order": "spins opposed in none of the Cu–Cu pairs at 4.48 Å, all at 5.02 Å and half at 5.13 Å", "energy_meV_per_magnetic_atom": -2.0}, {"order": "spins opposed in half of the Cu–Cu pairs at 4.48 Å, none at 5.02 Å and all at 5.13 Å", "energy_meV_per_magnetic_atom": -1.6}, {"order": "parallel spins", "energy_meV_per_magnetic_atom": 0}]}, "structure": {"cell": {"a": 5.016, "b": 8.946, "c": 8.957, "beta": 94.58}, "sites": [["Cu", "4a", 0, 0, 0], ["Pd", "4e", 0, 0.3392, 0.25], ["Te", "4e", 0, 0.6725, 0.25], ["O", "8f", 0.1631, 0.491, 0.8706], ["O", "8f", 0.1826, 0.1731, 0.8698], ["O", "8f", 0.1939, 0.1793, 0.3663]], "relaxed_in": "r²SCAN+U (U = 3 eV on Cu)", "starting_structure": "a calculated one from the Alexandria database"}, "ground_state": {"method": "r²SCAN+U", "program": "dft", "energy_above_hull_meV_per_atom": 15}, "notes_on_the_results": {"notes": ["By their coarse meshes of k-points, the list's energies can be several meV off.", "The crystal's relaxation began in space group P-31c with 18 atoms in the primitive cell, and didn't keep that symmetry.", "Spins are opposed in all of the Cu–Cu pairs at 4.48 Å and in none at 5.02 Å. The spins form alternating (011) layers, 3.2 Å apart.", "This is the lowest state found from ten collinear starts. The list's distances and energies, per Cu, are from rougher runs with fewer k-points, on the structure relaxed from parallel spins. With the full k-points, and relaxed only where that promised a gain, this state lies 2.9 meV per Cu below parallel spins. Relaxing this order promised next to no gain, so its structure is the one to which the parallel start relaxed. The list leaves out further states, from −1.2 up.", "The electrons with a U may settle in several states, and this is the lowest that a search found in this cell. The orbitals with a U have less symmetry than the starting structure, and the atoms were free to follow. A run that starts from free atoms' orbitals, with high parallel spins, ends instead in a metal. That lies 31 meV per atom above the lowest state that a search of the orbitals finds, with both on a starting guess that a learned potential had relaxed and DFT hadn't."]}}